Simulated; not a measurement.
{"formula": "NiGa2GeO6", "space_group": "C2/c", "property": "phonon spectrum", "method": {"name": "harmonic phonons by finite displacements in r²SCAN+U", "program": "The DFT code for the forces and phonopy 4.13 for the interpolation, with our own scripts for the force constants and sums", "known_error": "In our tests of r²SCAN on magnetic insulators, mostly with a U, the highest optical frequency at Γ, without any longitudinal shift, was typically 1% from the measured one and at worst 35% (17 crystals), and the entropy, which lacks the spins' part, up to 22% too low (4)."}, "notes": ["The force constants are from frozen waves at 6 distinct wavevectors, on a superlattice that is at least 10 Å across.", "The LO–TO splitting is from Born charges and ε∞ found by perturbation theory with PBEsol+U, on the crystal as relaxed in PBEsol+U, with a U of 6.2 eV on Ni, so the longitudinal modes and the highest frequency are less sure than the rest.", "The optical frequencies at Γ are without the shift of the longitudinal modes.", "The sums over the modes are given whether or not the crystal survives to each temperature, and leave out anharmonicity, thermal expansion and the spins' part.", "An instability between the calculated wavevectors could be missed, as could a weak one to a uniform strain.", "The Debye temperature is that of a Debye spectrum with the same mean frequency, and can lie far from the usual one, which rests on the sound waves.", "The dispersion's lines are in the reciprocal axes of the conventional cell, and run from Γ up to the wave that doubles the primitive cell. A point with * is interpolated, which is least sure for the lowest branches, and can make a real mode imaginary. At ζ = 0 the longitudinal modes have their shift for that direction.", "Wavevectors q are in the reciprocal axes of the conventional cell.", "The remaining notes are on the crystal's structure and ground state.", "In our tests on oxides of divalent Mn or Ni, the gap in r²SCAN with a U was mostly too narrow, by up to 1.8 eV.", "r²SCAN+U can choose the wrong magnetic order, or give one to a crystal that really has none."], "structure": {"cell": {"a": 9.361, "b": 8.756, "c": 5.116, "beta": 98.01}, "sites": [["Ni", "4e", 0, 0.0858, 0.25], ["Ga", "8f", 0.1879, 0.4022, 0.2951], ["Ge", "4e", 0, 0.7361, 0.25], ["O", "8f", 0.106, 0.252, 0.082], ["O", "8f", 0.1136, 0.1006, 0.6285], ["O", "8f", 0.1284, 0.4129, 0.6298]], "relaxed_in": "r²SCAN+U (U = 2.4 eV on Ni)", "starting_structure": "a calculated one from the Alexandria database"}, "values": {"has_imaginary_modes": false, "highest_frequency_cm-1": 826, "optical_frequencies_at_gamma_cm-1": [119, 145, 148, 161, 169, 174, 175, 182, 194, 195, 212, 218, 227, 249, 255, 266, 271, 280, 280, 288, 299, 314, 316, 319, 338, 351, 368, 378, 386, 390, 411, 413, 438, 450, 450, 463, 467, 506, 508, 513, 525, 562, 604, 617, 628, 629, 639, 642, 663, 666, 675, 684, 700, 775, 785, 793, 796], "highest_longitudinal_frequency_at_gamma_cm-1": 826, "frequencies_at_zone_boundary_cm-1": {"q = (1, 0, 0)": [81, 85, 118, 125, 129, 136, 168, 168, 178, 187, 190, 195, 204, 211, 234, 234, 238, 246, 259, 267, 272, 272, 279, 304, 314, 316, 324, 332, 356, 374, 376, 377, 388, 393, 421, 436, 454, 454, 462, 484, 496, 504, 518, 554, 577, 599, 622, 626, 636, 645, 651, 654, 669, 699, 712, 732, 779, 781, 783, 822], "q = (1/2, 1/2, 0)": [83, 89, 105, 107, 139, 155, 165, 172, 177, 184, 185, 187, 194, 213, 222, 232, 238, 244, 246, 252, 282, 286, 296, 298, 317, 325, 325, 345, 346, 370, 370, 383, 397, 410, 416, 443, 461, 462, 473, 481, 496, 500, 521, 533, 582, 602, 625, 627, 631, 637, 652, 666, 676, 697, 709, 714, 775, 785, 791, 818], "q = (0, 0, 1/2)": [107, 107, 129, 129, 141, 141, 157, 157, 174, 174, 192, 192, 199, 199, 220, 220, 226, 226, 251, 251, 278, 278, 304, 304, 313, 313, 329, 329, 377, 377, 386, 386, 389, 389, 412, 412, 461, 461, 482, 482, 497, 497, 557, 557, 589, 589, 617, 617, 628, 628, 662, 662, 690, 690, 708, 708, 779, 779, 806, 806], "q = (1/2, 1/2, 1/2)": [114, 116, 134, 136, 147, 151, 153, 161, 170, 172, 177, 193, 199, 207, 221, 233, 236, 241, 251, 252, 261, 274, 279, 306, 312, 331, 334, 346, 356, 364, 374, 379, 386, 396, 423, 424, 459, 461, 469, 481, 497, 500, 540, 571, 582, 593, 618, 618, 627, 636, 655, 664, 674, 699, 708, 717, 769, 788, 796, 812], "q = (1, 0, 1/2)": [117, 117, 133, 133, 152, 152, 161, 161, 174, 174, 186, 186, 199, 199, 216, 216, 234, 234, 269, 269, 278, 278, 307, 307, 316, 316, 331, 331, 347, 347, 378, 378, 390, 390, 420, 420, 459, 459, 470, 470, 497, 497, 558, 558, 597, 597, 619, 619, 626, 626, 645, 645, 701, 701, 710, 710, 779, 779, 804, 804]}, "dispersion_cm-1": {"(ζ, 0, 0)": {"ζ = 0": [0, 0, 0, 119, 145, 151, 161, 169, 174, 176, 182, 194, 195, 212, 226, 249, 255, 261, 266, 271, 280, 280, 292, 299, 315, 319, 319, 338, 351, 374, 386, 389, 390, 411, 413, 438, 450, 453, 463, 467, 506, 513, 516, 525, 583, 604, 617, 628, 639, 642, 662, 663, 675, 684, 700, 736, 775, 793, 796, 798], "ζ = 1/2*": [54, 58, 122, 123, 140, 149, 153, 158, 174, 179, 183, 187, 202, 212, 226, 244, 251, 252, 266, 274, 275, 276, 284, 295, 311, 322, 325, 333, 360, 368, 381, 383, 391, 396, 425, 431, 456, 458, 462, 473, 499, 505, 522, 537, 582, 600, 623, 624, 636, 638, 652, 666, 677, 697, 700, 733, 777, 786, 789, 814], "ζ = 1": [81, 85, 118, 125, 129, 136, 168, 168, 178, 187, 190, 195, 204, 211, 234, 234, 238, 246, 259, 267, 272, 272, 279, 304, 314, 316, 324, 332, 356, 374, 376, 377, 388, 393, 421, 436, 454, 454, 462, 484, 496, 504, 518, 554, 577, 599, 622, 626, 636, 645, 651, 654, 669, 699, 712, 732, 779, 781, 783, 822]}, "(0, ζ, 0)": {"ζ = 0": [0, 0, 0, 119, 145, 147, 161, 169, 174, 175, 182, 194, 197, 212, 218, 227, 250, 258, 266, 271, 280, 285, 288, 302, 315, 316, 319, 338, 354, 368, 378, 386, 390, 411, 438, 446, 450, 463, 467, 498, 506, 508, 513, 562, 569, 604, 617, 628, 629, 639, 659, 666, 675, 684, 699, 701, 775, 785, 796, 813], "ζ = 1/2*": [58, 78, 111, 122, 137, 144, 150, 160, 173, 190, 192, 194, 205, 212, 225, 225, 238, 240, 253, 258, 281, 287, 291, 302, 318, 324, 326, 344, 347, 357, 377, 381, 402, 404, 417, 447, 452, 468, 473, 485, 497, 506, 512, 556, 575, 604, 622, 626, 636, 636, 659, 660, 667, 698, 700, 718, 774, 786, 789, 820], "ζ = 1": [81, 85, 118, 125, 129, 136, 168, 168, 178, 187, 190, 195, 204, 211, 234, 234, 238, 246, 259, 267, 272, 272, 279, 304, 314, 316, 324, 332, 356, 374, 376, 377, 388, 393, 421, 436, 454, 454, 462, 484, 496, 504, 518, 554, 577, 599, 622, 626, 636, 645, 651, 654, 669, 699, 712, 732, 779, 781, 783, 822]}, "(0, 0, ζ)": {"ζ = 0": [0, 0, 0, 119, 145, 148, 161, 169, 174, 179, 182, 194, 195, 212, 219, 229, 249, 255, 266, 271, 280, 280, 291, 299, 315, 316, 319, 338, 351, 368, 386, 390, 394, 411, 413, 438, 450, 463, 467, 482, 506, 513, 525, 544, 575, 604, 617, 628, 639, 642, 663, 664, 675, 684, 695, 700, 775, 793, 796, 819], "ζ = 1/4*": [62, 67, 123, 126, 132, 155, 156, 160, 164, 174, 179, 192, 198, 214, 219, 220, 226, 247, 250, 270, 277, 280, 295, 304, 317, 322, 333, 338, 351, 370, 384, 389, 395, 396, 413, 423, 456, 467, 480, 486, 490, 500, 543, 553, 576, 603, 616, 623, 635, 636, 654, 667, 677, 691, 700, 710, 770, 792, 799, 815], "ζ = 1/2": [107, 107, 129, 129, 141, 141, 157, 157, 174, 174, 192, 192, 199, 199, 220, 220, 226, 226, 251, 251, 278, 278, 304, 304, 313, 313, 329, 329, 377, 377, 386, 386, 389, 389, 412, 412, 461, 461, 482, 482, 497, 497, 557, 557, 589, 589, 617, 617, 628, 628, 662, 662, 690, 690, 708, 708, 779, 779, 806, 806]}}, "density_of_states": {"bin_width_cm-1": 50, "percent_of_modes": [0, 2, 7, 12, 10, 8, 9, 9, 4, 9, 3, 4, 8, 6, 3, 5, 2]}, "mean_frequency_cm-1": 402, "mean_frequency_by_element_cm-1": {"Ni": 239, "Ga": 254, "Ge": 278, "O": 499}, "debye_temperature_of_the_mean_frequency_K": 771, "widest_gap_cm-1": 32, "branch_groups": [{"branches": 56, "range_cm-1": [0, 736], "kinetic_energy_percent": {"O": 58, "Ga": 21, "Ni": 11, "Ge": 11}}, {"branches": 4, "range_cm-1": [768, 826], "kinetic_energy_percent": {"O": 94}}], "zero_point_energy_meV_per_atom": 74.7, "vibrational_free_energy_meV_per_atom": {"50 K": 75, "100 K": 74, "200 K": 67, "298 K": 53, "600 K": -22, "1000 K": -177}, "vibrational_entropy_J_per_K_mol_atoms": {"50 K": 0.6, "100 K": 3.2, "200 K": 10.0, "298 K": 16.4, "600 K": 30.9, "1000 K": 42.9}, "isochoric_heat_capacity_J_per_K_mol_atoms": {"50 K": 1.7, "100 K": 6.3, "200 K": 13.7, "298 K": 18.1, "600 K": 22.7, "1000 K": 24.1}, "isochoric_specific_heat_at_298_K_J_per_g_K": 0.492, "mean_on_site_force_constant_N_per_m": {"Ni": 230, "Ga": 361, "Ge": 409, "O": 268}, "rms_displacement_along_one_axis_at_298_K_Å": {"Ni": 0.063, "Ga": 0.062, "Ge": 0.056, "O": 0.071}, "rms_displacement_along_one_axis_at_0_K_Å": {"Ni": 0.038, "Ga": 0.036, "Ge": 0.033, "O": 0.052}, "rms_displacement_by_axis_at_298_K_Å": {"Ni": {"a": 0.069, "b": 0.06, "c": 0.059}, "Ga": {"a": 0.062, "b": 0.065, "c": 0.061}, "Ge": {"a": 0.059, "b": 0.057, "c": 0.052}, "O": {"a": 0.075, "b": 0.071, "c": 0.067}}}, "ground_state": {"method": "r²SCAN+U", "program": "dft", "energy_above_hull_meV_per_atom": 30, "magnetic_order": "antiferromagnetic"}, "notes_on_the_results": {"notes": ["The zone's boundary is listed only where a wave doubles the cell. The softest mode there has 32% of its kinetic energy on Ga, 25% on O, 23% on Ge and 19% on Ni, and moves the atoms mostly along b.", "The forces are those of its calculated antiferromagnetic order at 0 K."]}, "run_times": {"this_property": ["r²SCAN+U single point, 142 runs (spin-polarised): from 22 s (40 atoms, 48 k-points) to 1.8 min (80 atoms, 24 k-points) on 16 vCPUs (AMD EPYC), summing to 2.6 h.", "PBEsol+U single point (40 atoms, 24 k-points, spin-polarised): 22 s on 4 vCPUs (AMD EPYC).", "PBEsol+U single point (40 atoms, 96 k-points, spin-polarised): 32 s on 16 vCPUs (AMD EPYC).", "PBEsol+U relaxation (40 atoms, 24 k-points, spin-polarised, 5 steps): 18 s on 16 vCPUs (AMD EPYC).", "PBEsol+U single point with band energies, 3 runs (40 atoms, 96 k-points, spin-polarised): from 32 s (bands at 15 k-points) to 54 s (bands at 47 k-points) on 16 vCPUs (AMD EPYC), summing to 2.1 min.", "PBEsol+U DFPT permittivity and Born charges with their ground state (40 atoms, 45 k-points, further k-points of its own for the field's response, spin-polarised): 4.2 min on 16 vCPUs (AMD EPYC).", "phonopy, phonon spectrum and thermal properties from given force constants (20 atoms): 6 s on 4 vCPUs (AMD EPYC).", "phonopy, phonon density of states from given force constants (20 atoms): 3 s on 4 vCPUs (AMD EPYC).", "phonopy, phonon dispersion from given force constants (20 atoms): 1 s on 4 vCPUs (AMD EPYC).", "Together these used 44 vCPU-hours."]}}